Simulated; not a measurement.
{"material": "amorphous SiO₂/largely crystalline HfO₂ with an oxide layer of 50% C and 50% Gd", "family": "dipole layers between amorphous silica and largely crystalline hafnia", "design": {"dopant": "Gd", "codopant": "C", "share": 50}, "added_cations_1e14_per_cm2": {"C": 3.63, "Gd": 3.63}, "method": "Learned potentials made this structure. NEP89 quenched the two films, and PET-MAD relaxed them, and then, with every mass set to 25 u, melted the middle of the stack at 5000 K, held it at 3200 K for 4.5 ps, cooled it to 1400 K in 9 ps and then to 100 K, and relaxed it. r²SCAN in VASP at 420 eV (PAW, Γ point, dipole correction) then relaxed it for up to 12 steps, towards 0.12 eV/Å. Atoms tagged 0 stayed where the potentials put them, and those tagged 2 moved as one body. A threshold shift is the vacuum step of a blank, which is the same stack with a layer of HfO₂, less this stack's. The learned potential is poor for open 4f shells, so it melted Y in place of Gd, and only the DFT relaxation tells the two apart. There Gd is trivalent, with its 4f electrons held in the core, so their levels are left out of the gap. In trials with C alone, no chain of bonds joined the silica to the hafnia in 12 of 16 cells. The shift of such a cell is that of two separate faces with the oxide between them, and not of a bonded gate stack. About half of the carbon was free CO₂. Our DFT code has no PAW file of Eu, Gd or Yb with 4f in the core, so VASP calculated these cells. The undoped ones are our DFT code's.", "check_against_measurements": "This method missed its check: for six elements, differences between mean shifts were 0.32 V off, where 0.25 was allowed and predicting no change gives 0.44. That supports a large change's direction, and not its size. The other quantities are unchecked. No measured shift was compared for C. Measured with Gd alone, in other stacks: about −0.35 V from a cap of unknown dose, though +0.11 V without the gate's silicon overlayer (Caraveo-Frescas et al., Applied Physics Letters, 2012).", "limits": "There is no silicon channel, gate metal or fixed charge, and the layer was put at the interface by hand. The potentials have no explicit long-range electrostatics. PET-MAD's energies favour large dipoles more than r²SCAN's do, so it probably exaggerates differences between layers. The slab's free faces can set its gap. The melt's height is fixed by an assumed volume for each oxide, which the added thickness mostly repeats.", "note": "This is one small glass. Its step scatters from glass to glass by 0.6 to 1.2 V, depending on the layer, so only the mean of many is a prediction. A state's shares are of its weight inside VASP's PAW spheres, and another division would give other shares.", "zero_of_the_shifts": "The blank only adds HfO₂ to HfO₂, which should shift nothing, yet its vacuum step lies 0.26 ± 0.05 V from that of the stack with no layer, for an unknown cause. So the zero of these shifts is unsure by about that much, and those from the blank were mostly more negative than the measured ones.", "threshold_shift_of_all_cells_V": {"mean": -0.53, "standard_error": 0.09, "cells": 125, "mean_from_the_stack_with_no_layer": -0.276}, "r2SCAN": {"vacuum_step_hafnia_less_silica_eV": -0.012, "slab_gap_eV": 4.222, "highest_filled_state_shares": {"Si": 0.0, "O": 0.94, "Hf": 0.05, "C": 0.0, "Gd": 0.01}, "lowest_empty_state_shares": {"Si": 0.26, "O": 0.48, "Hf": 0.01, "C": 0.01, "Gd": 0.24}, "threshold_shift_V": -2.009, "largest_force_left_eV_per_angstrom": 0.153, "dopants": {"C": {"effective_coordination_number": 2.72, "oxygen_bond_angstrom": 1.257, "share_of_its_oxygens_on_Si": 0.0, "share_of_its_oxygens_on_Hf": 0.55}, "Gd": {"effective_coordination_number": 4.94, "oxygen_bond_angstrom": 2.258, "share_of_its_oxygens_on_Si": 0.32, "share_of_its_oxygens_on_Hf": 0.53}}, "Si_O_Si_bridges": 44, "oxygens_on_one_Si": 8, "O_O_bonds": 0}, "structure_from_the_learned_potentials": {"cell_angstrom": [10.5, 10.5, 30.0], "elements": "Si O O Si O O Si O O O O O O O O O O O Si Si O Si O O O O Si Si O O Si O O Si Si O Si O Si Si O O O O Si Si O O O O O O O Si Si O O O Si Si Si O O Si O O O Si O O O Si O Hf Hf O Hf O O O Hf O O Hf O O O O O O Hf Hf Hf O O O O Hf O Hf Hf O O Hf Hf O O Hf O Hf Hf O Hf O Hf O Hf O O O O O Hf O O Hf O O O Hf O O O O O O O O O O O Hf O Hf C Gd O O O Gd O O O O C C O O O O O O O Gd C Gd", "tags": "1101100101110010011011110110010001000101000001111001001000110110100010101112221221122122211212112222111212211222211211112211221211212112212211121111111111111111111111", "positions_angstrom": [[4.123, 10.078, 11.607], [3.086, 6.469, 10.057], [6.627, 9.704, 5.53], [9.42, 2.033, 11.986], [8.779, 6.268, 11.816], [6.718, 4.893, 7.724], [4.509, 2.993, 8.437], [5.903, 2.882, 9.257], [7.6, 8.615, 7.822], [0.086, 0.885, 12.289], [6.261, 6.734, 12.338], [6.877, 10.113, 9.971], [5.556, 5.339, 5.387], [1.045, 4.351, 6.048], [3.999, 9.782, 10.023], [8.348, 3.036, 8.387], [1.243, 9.675, 5.661], [7.226, 4.827, 10.324], [1.602, 6.251, 10.734], [0.204, 8.68, 6.437], [7.037, 9.27, 12.417], [6.886, 0.125, 11.519], [2.676, 0.053, 12.212], [0.599, 7.278, 10.011], [4.457, 6.346, 7.506], [7.843, 1.63, 16.831], [5.982, 8.186, 13.04], [7.862, 9.688, 6.607], [9.864, 2.401, 6.35], [1.065, 4.676, 10.614], [4.021, 10.445, 8.547], [7.293, 3.114, 5.939], [2.915, 6.08, 5.414], [0.803, 3.163, 9.999], [3.371, 5.82, 8.569], [4.822, 3.277, 6.858], [7.117, 3.914, 8.968], [9.138, 9.007, 10.031], [1.555, 5.878, 6.303], [7.339, 6.269, 11.138], [3.652, 4.265, 8.987], [3.831, 10.454, 5.426], [1.917, 5.953, 7.884], [3.85, 1.557, 8.636], [6.113, 4.17, 6.385], [1.378, 0.619, 11.35], [7.062, 7.4, 10.002], [4.41, 8.698, 12.501], [5.344, 0.616, 11.84], [1.891, 1.73, 6.279], [5.171, 9.845, 7.565], [1.807, 2.028, 10.649], [8.015, 0.734, 7.095], [0.844, 2.901, 6.784], [1.047, 9.09, 16.924], [9.223, 9.119, 5.929], [2.683, 10.059, 7.711], [0.941, 3.118, 8.397], [0.169, 8.77, 9.616], [7.651, 8.775, 9.43], [2.395, 0.167, 6.224], [8.013, 6.475, 16.588], [0.233, 8.836, 13.714], [8.362, 2.306, 6.916], [1.059, 9.918, 10.327], [4.749, 7.971, 5.508], [0.517, 7.113, 6.046], [4.431, 6.442, 5.892], [7.985, 1.256, 11.835], [0.293, 8.938, 8.044], [9.845, 2.689, 10.535], [5.069, 9.499, 5.966], [7.782, 5.974, 19.323], [8.977, 4.045, 19.27], [6.097, 1.874, 20.451], [3.724, 9.026, 22.794], [4.841, 7.277, 23.083], [6.206, 0.274, 24.555], [1.137, 8.12, 18.289], [3.722, 5.531, 22.794], [4.839, 0.276, 23.08], [6.155, 3.038, 16.392], [3.129, 5.945, 14.28], [7.505, 9.02, 24.183], [3.724, 2.028, 22.792], [10.364, 7.236, 20.922], [8.974, 5.523, 22.794], [6.25, 2.02, 22.596], [8.649, 0.27, 24.605], [7.468, 0.812, 19.63], [8.675, 0.246, 18.256], [2.256, 9.024, 24.187], [1.192, 5.643, 20.464], [3.4, 3.778, 24.606], [9.497, 3.198, 13.057], [2.498, 10.175, 19.92], [8.649, 3.769, 24.604], [4.839, 3.779, 23.08], [8.654, 7.272, 24.611], [7.501, 2.019, 24.181], [4.054, 8.882, 20.492], [2.888, 5.26, 16.376], [9.975, 9.199, 16.657], [2.253, 2.026, 24.182], [3.424, 0.486, 18.16], [0.957, 3.777, 24.556], [8.976, 9.02, 22.794], [0.81, 9.022, 20.4], [9.818, 2.159, 18.937], [10.093, 7.272, 23.086], [10.089, 3.771, 23.081], [1.004, 9.015, 22.603], [7.504, 5.521, 24.183], [0.109, 0.365, 21.019], [6.165, 5.207, 16.759], [3.405, 7.279, 24.613], [0.849, 2.131, 20.351], [4.788, 1.977, 18.902], [8.846, 10.048, 14.294], [2.033, 8.217, 15.89], [6.252, 9.018, 22.599], [6.212, 7.272, 24.557], [3.56, 3.658, 19.365], [7.343, 3.61, 20.37], [6.207, 3.775, 24.555], [2.253, 5.527, 24.186], [7.408, 9.284, 17.567], [1.0, 2.02, 22.598], [5.191, 7.016, 16.915], [6.199, 5.428, 20.378], [6.251, 5.522, 22.598], [5.125, 7.162, 20.87], [1.002, 5.52, 22.601], [4.596, 0.045, 16.562], [5.882, 8.34, 14.623], [3.4, 0.278, 24.605], [8.973, 2.019, 22.791], [5.263, 4.887, 18.595], [0.962, 7.271, 24.562], [0.958, 0.276, 24.556], [4.951, 0.199, 20.993], [5.727, 8.959, 16.632], [10.203, 3.848, 20.922], [10.09, 0.271, 23.081], [9.788, 9.446, 14.055], [9.251, 7.427, 18.312], [4.783, 4.886, 15.272], [10.371, 5.473, 18.862], [9.533, 6.152, 14.959], [2.483, 7.89, 13.802], [2.434, 7.603, 20.534], [2.252, 2.162, 18.813], [1.761, 0.007, 17.166], [9.564, 9.318, 19.326], [8.382, 5.925, 15.449], [7.282, 2.755, 16.868], [4.334, 8.954, 18.504], [2.165, 3.74, 20.809], [1.466, 6.55, 12.323], [4.894, 3.769, 20.942], [7.515, 5.164, 14.936], [2.633, 5.42, 19.048], [7.888, 3.813, 17.436], [3.1, 7.026, 17.78], [3.594, 5.351, 15.329], [10.077, 5.234, 13.0]]}, "structure_after_r2SCAN": {"cell_angstrom": [10.5, 10.5, 30.0], "elements": "Si O O Si O O Si O O O O O O O O O O O Si Si O Si O O O O Si Si O O Si O O Si Si O Si O Si Si O O O O Si Si O O O O O O O Si Si O O O Si Si Si O O Si O O O Si O O O Si O Hf Hf O Hf O O O Hf O O Hf O O O O O O Hf Hf Hf O O O O Hf O Hf Hf O O Hf Hf O O Hf O Hf Hf O Hf O Hf O Hf O O O O O Hf O O Hf O O O Hf O O O O O O O O O O O Hf O Hf C Gd O O O Gd O O O O C C O O O O O O O Gd C Gd", "tags": "1101100101110010011011110110010001000101000001111001001000110110100010101112221221122122211212112222111212211222211211112211221211212112212211121111111111111111111111", "positions_angstrom": [[4.248, 10.048, 11.598], [3.097, 6.454, 10.058], [6.627, 9.704, 5.53], [9.533, 1.911, 11.998], [8.922, 6.187, 11.804], [6.718, 4.893, 7.724], [4.509, 2.993, 8.437], [5.899, 2.892, 9.253], [7.6, 8.615, 7.822], [0.201, 0.769, 12.255], [6.382, 6.642, 12.254], [6.938, 10.051, 9.986], [5.556, 5.339, 5.387], [1.045, 4.351, 6.048], [4.073, 9.775, 10.008], [8.348, 3.036, 8.387], [1.243, 9.675, 5.661], [7.31, 4.773, 10.321], [1.619, 6.163, 10.742], [0.204, 8.68, 6.437], [7.186, 9.197, 12.418], [6.996, 0.056, 11.539], [2.818, 0.044, 12.186], [0.628, 7.224, 10.039], [4.457, 6.346, 7.506], [8.545, 1.108, 16.637], [6.144, 8.077, 12.977], [7.862, 9.688, 6.607], [9.864, 2.401, 6.35], [1.106, 4.601, 10.579], [4.021, 10.445, 8.547], [7.293, 3.114, 5.939], [2.915, 6.08, 5.414], [0.842, 3.09, 9.999], [3.371, 5.82, 8.569], [4.822, 3.277, 6.858], [7.117, 3.914, 8.968], [9.214, 9.012, 10.025], [1.555, 5.878, 6.303], [7.49, 6.202, 11.112], [3.652, 4.265, 8.987], [3.831, 10.454, 5.426], [1.917, 5.953, 7.884], [3.85, 1.557, 8.636], [6.113, 4.17, 6.385], [1.503, 0.54, 11.334], [7.229, 7.322, 9.962], [4.596, 8.637, 12.416], [5.469, 0.573, 11.847], [1.891, 1.73, 6.279], [5.171, 9.845, 7.565], [1.87, 1.957, 10.601], [8.015, 0.734, 7.095], [0.844, 2.901, 6.784], [1.643, 8.66, 16.819], [9.223, 9.119, 5.929], [2.683, 10.059, 7.711], [0.941, 3.118, 8.397], [0.239, 8.725, 9.625], [7.732, 8.74, 9.43], [2.395, 0.167, 6.224], [8.504, 5.944, 16.702], [0.729, 8.792, 13.72], [8.362, 2.306, 6.916], [1.194, 9.821, 10.322], [4.749, 7.971, 5.508], [0.517, 7.113, 6.046], [4.431, 6.442, 5.892], [8.099, 1.166, 11.842], [0.293, 8.938, 8.044], [9.9, 2.594, 10.541], [5.069, 9.499, 5.966], [8.475, 5.294, 19.35], [9.634, 3.348, 19.13], [6.78, 1.208, 20.274], [4.421, 8.353, 22.606], [5.538, 6.605, 22.894], [6.903, -0.398, 24.367], [1.679, 7.618, 18.132], [4.42, 4.858, 22.606], [5.536, -0.396, 22.892], [6.903, 2.54, 16.046], [3.929, 5.654, 13.939], [8.202, 8.347, 23.995], [4.421, 1.356, 22.604], [11.019, 6.593, 20.699], [9.671, 4.851, 22.606], [6.948, 1.348, 22.408], [9.346, -0.402, 24.417], [8.109, 0.21, 19.387], [9.355, -0.374, 18.001], [2.953, 8.352, 23.999], [1.872, 4.981, 20.272], [4.097, 3.106, 24.418], [9.64, 3.033, 13.101], [3.168, 9.498, 19.814], [9.346, 3.096, 24.416], [5.536, 3.106, 22.892], [9.351, 6.6, 24.423], [8.198, 1.347, 23.993], [4.713, 8.201, 20.341], [3.582, 4.844, 15.988], [10.631, 9.102, 16.54], [2.95, 1.354, 23.994], [4.145, -0.105, 18.122], [1.654, 3.104, 24.368], [9.673, 8.347, 22.606], [1.46, 8.405, 20.224], [10.508, 1.521, 18.783], [10.79, 6.599, 22.898], [10.786, 3.099, 22.893], [1.702, 8.343, 22.415], [8.201, 4.848, 23.995], [0.798, -0.272, 20.852], [6.745, 4.64, 16.61], [4.102, 6.606, 24.425], [1.52, 1.49, 20.203], [5.467, 1.408, 18.759], [9.197, 9.796, 14.281], [2.486, 7.691, 15.767], [6.949, 8.346, 22.411], [6.909, 6.6, 24.368], [4.223, 3.031, 19.217], [7.995, 2.929, 20.194], [6.904, 3.102, 24.366], [2.95, 4.854, 23.998], [8.049, 8.696, 17.378], [1.698, 1.348, 22.41], [5.801, 6.428, 16.764], [6.846, 4.746, 20.258], [6.949, 4.849, 22.41], [5.782, 6.491, 20.692], [1.699, 4.848, 22.412], [5.34, -0.408, 16.566], [6.046, 8.061, 14.554], [4.097, -0.395, 24.417], [9.67, 1.347, 22.602], [5.926, 4.263, 18.413], [1.659, 6.599, 24.373], [1.655, -0.396, 24.368], [5.619, -0.478, 20.788], [6.299, 8.421, 16.596], [10.873, 3.181, 20.76], [10.787, -0.402, 22.893], [10.22, 9.3, 14.069], [9.858, 6.748, 18.435], [5.52, 4.471, 14.955], [11.026, 4.789, 18.717], [10.209, 6.124, 15.23], [2.9, 7.51, 13.695], [3.086, 6.902, 20.264], [2.934, 1.525, 18.717], [2.561, -0.554, 17.054], [10.187, 8.763, 19.2], [9.039, 5.716, 15.536], [7.99, 2.233, 16.628], [5.0, 8.334, 18.354], [2.839, 3.13, 20.652], [1.567, 6.368, 12.345], [5.557, 3.132, 20.778], [8.315, 5.022, 14.732], [3.234, 4.716, 18.773], [8.539, 3.287, 17.273], [3.65, 6.437, 17.591], [4.339, 4.979, 14.968], [10.115, 5.1, 13.124]]}, "run_times": ["melt and quench of 2 cells with the learned potential PET-MAD, 64 runs (166 atoms): 3,452 to 7,091 s each on 4 vCPUs (AMD EPYC).", "r²SCAN relaxation in VASP, 126 runs (166 atoms): 1,033 to 8,499 s each on 16 vCPUs (AMD EPYC, Intel Xeon).", "HSE06 single point in VASP, 4 runs (166 atoms): 1,476 to 3,916 s each on 16 vCPUs (AMD EPYC)."]}